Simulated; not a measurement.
{"formula": "HfZrCu3", "space_group": "Cmcm", "property": "relaxed structure and formation energy", "method": {"name": "r²SCAN", "program": "dft", "known_error": "On alloys and other crystals with few anions or none in our tests, it missed measured formation enthalpies by 0.05 eV per atom and volumes by 1.5% on average. Its competing phases and elements may have used any of our builds. Put on one zero, their energies agreed within 0.13 meV per atom in nine of ten, but about one magnetic run in fifty ended in another state."}, "notes": ["A learned potential took the relaxation's first steps, and DFT finished it. No distortion of lower symmetry was looked for, except any that an order of spins or orbitals brings, so the crystal may be unstable against one.", "The values with spin–orbit coupling rest on a further run, with no atom moved and the spins started along c. All the others leave it out.", "The hull is built from a list of measured and predicted phases of these elements, in the same method. Most of those were relaxed by a learned potential and then loosely by DFT, which in a few left the potential's cell as it was.", "In our tests the cohesive energies of 22 transition metals missed by 0.4 eV per atom on average, and a compound carries its elements' errors in proportion.", "The states at the Fermi level are averaged over about 0.1 eV.", "A label such as Cu1 counts that element's sites, in the structure's order.", "The formation energy is relative to hcp Hf, ω-Zr (lower in r²SCAN than its usual form) and fcc Cu.", "Our list of phases has no other structure of this formula, so none was compared."], "caution": "Some of these results are doubtful; see the notes after them.", "structure": {"cell": {"a": 3.02, "b": 25.102, "c": 4.195}, "sites": [["Hf", "4c", 0, 0.2104, 0.25], ["Zr", "4c", 0, 0.9267, 0.25], ["Cu", "4c", 0, 0.3257, 0.25], ["Cu", "4c", 0, 0.524, 0.25], ["Cu", "4c", 0, 0.6203, 0.25]], "relaxed_in": "r²SCAN", "before_relaxation": {"source": "a calculated one from the Alexandria database", "space_group": "Cmcm", "cell": {"a": 3.024, "b": 25.374, "c": 4.236}, "sites": [["Hf", "4c", 0, 0.2112, 0.25], ["Zr", "4c", 0, 0.9265, 0.25], ["Cu", "4c", 0, 0.3254, 0.25], ["Cu", "4c", 0, 0.5241, 0.25], ["Cu", "4c", 0, 0.6207, 0.25]]}}, "values": {"formation_energy_eV_per_atom": -0.125, "energy_above_hull_meV_per_atom": 61, "cohesive_energy_eV_per_atom": 4.87, "band_gap_eV": 0.0, "states_at_fermi_level_per_eV_per_atom": 0.65, "unenhanced_sommerfeld_coefficient_mJ_per_K2_per_mol_of_atoms": 1.53, "density_g_per_cm3": 9.61, "volume_Å3_per_atom": 15.9, "magnetic_order": "ferromagnetic", "kind_of_order_is_decided_in_this_method": false, "net_moment_μB_per_formula_unit": 0.28, "formation_energy_with_spin_orbit_eV_per_atom": -0.127, "band_gap_with_spin_orbit_eV": 0.0, "states_at_fermi_level_with_spin_orbit_per_eV_per_atom": 0.66, "dimensions_of_bonding": 3, "is_polar": false, "nearest_neighbours_Å": {"Cu–Cu": 2.42, "Hf–Cu": 2.72, "Zr–Cu": 2.84}, "neighbours": {"Hf": "7 Cu (2 at 2.72, 4 at 2.74 and 1 at 2.89 Å) and 6 Hf (2 at 3.02 and 4 at 3.26 Å)", "Zr": "12 Cu (4 at 2.84, 6 at 2.87 and 2 at 2.95 Å) and 2 Zr at 3.02 Å", "Cu1": "4 Cu (2 at 2.50 and 2 at 3.02 Å), 5 Hf (4 at 2.74 and 1 at 2.89 Å) and 2 Zr at 2.95 Å", "Cu2": "5 Cu (3 at 2.42 and 2 at 3.02 Å) and 6 Zr at 2.87 Å", "Cu3": "5 Cu (1 at 2.42, 2 at 2.50 and 2 at 3.02 Å), 2 Hf at 2.72 Å and 4 Zr at 2.84 Å"}, "lowest_mixture_of_other_formulas": [{"formula": "Hf7Cu10", "space_group": "Cmce", "share_of_atoms": 0.486, "formation_energy_eV_per_atom": -0.19, "structure_is_from": "the Materials Project"}, {"formula": "Zr7Cu10", "space_group": "Cmce", "share_of_atoms": 0.43, "formation_energy_eV_per_atom": -0.183, "structure_is_from": "the Materials Project"}, {"formula": "Zr3Cu8", "space_group": "Pnma", "share_of_atoms": 0.085, "formation_energy_eV_per_atom": -0.181, "structure_is_from": "the Materials Project"}], "energy_above_that_mixture_meV_per_atom": 61}, "notes_on_the_results": {"notes": ["The magnetic order is undecided, since the lowest states are too close to rank with confidence. DFT often gives a metal weak moments that the real one lacks, so this one's may not be real."]}, "run_times": {"relaxation_and_ground_state": ["The learned potential PET-MAD, first guess at the structure, which DFT may not use (10 atoms): 21 s on 4 vCPUs (AMD EPYC).", "r²SCAN single point, 2 runs (10 atoms): 20 s (336 k-points, light settings) and 22 s (80 k-points, spin-polarised) on 4 vCPUs (Intel Xeon).", "r²SCAN single point, 10 runs: from 8 s (10 atoms, 384 k-points, spin-polarised, light settings) to 93 s (20 atoms, 192 k-points, spin-polarised, light settings) on 16 vCPUs, summing to 5.3 min.", "r²SCAN relaxation (10 atoms, 405 k-points, spin-polarised, 4 steps): 45 s on 16 vCPUs (Intel Xeon).", "r²SCAN single point with band energies (10 atoms, 720 k-points, bands at 346 k-points, spin-polarised): 80 s on 16 vCPUs (Intel Xeon).", "r²SCAN single point with density of states (10 atoms, 140 k-points, 1,120-point k-mesh for the density of states, spin-polarised): 15 s on 16 vCPUs (AMD EPYC).", "r²SCAN+SOC single point with density of states (10 atoms, 140 k-points, 1,120-point k-mesh for the density of states): 46 s on 16 vCPUs (AMD EPYC).", "Together these used 2.3 vCPU-hours."]}}